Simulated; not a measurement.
{"reaction": "SnH3(vinyl) → SnH2 + C2H4", "what": "Reductive elimination of H–vinyl from trihydrido(vinyl)tin, in the gas", "ligands": {"vinyl": "vinyl"}, "about": "Each species is calculated as one uncharged molecule in vacuum, in its lowest form found, whatever its form in a real solid, liquid or vapour. Molecules are chosen to fill series, and some have never been made.", "series": ["Reductive elimination of H–vinyl from MH3(vinyl), in the gas", "Reductive elimination of H–X from SnH3X, in the gas"], "method": {"program": "The DFT code, in Gaussian basis sets, with all electrons and scalar relativity (X2C).", "structures": "Shapes, conformers and spins were searched with the learned potential OrbMol-v2. The lowest few of each spin were then relaxed in PBE0-D3(BJ), which also gave the harmonic vibrations. That used x2c-TZVPPall on C and H, and the energies' basis on other atoms.", "energies": "Single points on those structures, each with a search for lower electronic states, in x2c-TZVPPall (quadruple zeta from K on) with added diffuse functions, and with no counterpoise correction. Open shells are unrestricted, and so is a singlet where that lowers it. Each species has the spin that is lowest in ωB97M-V, which is the main method. ωB97M(2) is a double hybrid.", "CCSD(T)": "On restricted Hartree–Fock orbitals, in x2c-TZVPPall, plus MP2's change on going to x2c-QZVPPall with added diffuse functions. Hf to Hg instead have cc-pwCVTZ-PP and cc-pwCVQZ-PP, with core potentials. The valence is correlated, with any shells just under it, and the rest is frozen. It isn't extrapolated to a complete basis.", "thermal_terms": "An ideal gas at 1 bar, of rigid rotors with PBE0-D3(BJ)'s unscaled harmonic vibrations. The entropy of modes under about 100 cm⁻¹ is damped by Grimme's formula. Only one conformer counts, so entropies and free energies of floppy molecules are rough. All the methods share these terms, and the spin–orbit shift.", "charges_and_bond_orders": "Intrinsic charges and spin populations come from the DFT code's own form of intrinsic atomic orbitals, and bond orders are Wiberg–Mayer indices in similar orbitals.", "spin_orbit_coupling": "Its shift is that of self-consistent two-component PBE0, in a triple-zeta basis with spin–orbit core potentials on heavy atoms. A light degenerate radical has its first-order lowering instead, and a free F, Cl or Br atom has its hydride's shift plus that lowering (an atom's from the DFT code's built-in PBE atom)."}, "check_against_measurements": "This reaction counts as unchecked, as the check had too few cases like it. On 16 measured enthalpies of reductive elimination (of H2, CH4, SiH4 or a halogen, mostly from groups 13 and 14), ωB97M-V is off by a mean of 11 kJ/mol (3.7%), and passes the marks that were set beforehand.", "check_of_the_search": "Of 139 random reactions that were searched again, with 2.5 times the effort and other random starts, 0 of 263 species and 2 of 32 saddles came out over 4 kJ/mol lower. The largest fall in a barrier was 41 kJ/mol (13%). The reaction enthalpies moved by a mean of 0.1 kJ/mol (0.04%). That leaves out 1 whose repeat hadn't ended.", "products_less_reactants": {"enthalpy_at_298_K_kJ_per_mol": {"ωB97M-V": 58.0, "PBE0-D3(BJ)": 63.1, "r²SCAN-D4": 65.2, "ωB97M(2)": 61.9, "CCSD(T)": 55.3}, "agreement": "The 5 values agree on its sign. They span 10 kJ/mol, or 17% of ωB97M-V's.", "its_parts_kJ_per_mol": {"ωB97M-V electronic energy": 57.9, "spin–orbit shift": -1.1, "PBE0-D3(BJ) zero-point energy": -2.5, "heating to 298 K": 3.6}, "PBE0-D3(BJ)_entropy_at_298_K_J_per_mol_K": 136, "ωB97M-V_Gibbs_energy_at_1_bar_kJ_per_mol": {"298 K": 18, "500 K": -10, "700 K": -36}, "D3(BJ)_dispersion's_part_of_PBE0's_value_kJ_per_mol": 6.7}, "barrier": {"path": "One step, in the reactant's spin, in which a hydrogen moves from the centre to the ligand, which leaves. No other mechanism was searched, and one may be faster.", "search": "It's the lowest found in 24 tries with the learned potential OrbMol-v2, refined in PBE0-D3(BJ). It was followed downhill to both sides in PBE0-D3(BJ) too.", "check_against_measurements": "This reaction counts as unchecked, as the check had too few cases like it. A check on 9 measured activation energies (of β-hydride elimination from alkyls of B, Al and Ga, and of the decay of SiH4, Si2H6 and GeH4) missed its marks, as only 5 gave a saddle in PBE0. With ωB97M-V added for such saddles, 9 of the same cases give one, and ωB97M-V is off by a mean of 10 kJ/mol (6.3%), and most on Si2H6, whose saddle lies under its products. Its changes between like molecules are 83% off, and too few are clear for a verdict.", "from_the_separate_reactants_to_the_saddle_without_tunnelling": {"enthalpy_at_298_K_kJ_per_mol": {"ωB97M-V": 233.7, "PBE0-D3(BJ)": 209.5, "r²SCAN-D4": 197.3, "ωB97M(2)": 234.5, "CCSD(T)": 219.7}, "agreement": "The 5 values agree on its sign. They span 37 kJ/mol, or 16% of ωB97M-V's.", "its_parts_kJ_per_mol": {"ωB97M-V electronic energy": 241.4, "spin–orbit shift": -0.1, "PBE0-D3(BJ) zero-point energy": -6.6, "heating to 298 K": -0.9}, "PBE0-D3(BJ)_entropy_at_298_K_J_per_mol_K": -2, "ωB97M-V_Gibbs_energy_at_1_bar_kJ_per_mol": {"298 K": 234, "500 K": 234, "700 K": 234}, "D3(BJ)_dispersion's_part_of_PBE0's_value_kJ_per_mol": -0.3}, "saddle_in_PBE0-D3(BJ)": {"imaginary_wavenumber_cm⁻¹": 1096, "breaking": [{"bond": "Sn–H", "length_Å": 1.853, "order": 0.67}, {"bond": "Sn–C", "length_Å": 2.171, "order": 0.8}], "forming": [{"bond": "C–H", "length_Å": 1.641, "order": 0.3}], "moving_hydrogen's_intrinsic_charge_e": 0.04, "centre's_intrinsic_charge_e": 0.39, "atoms_Å": "Sn 0.000 0.000 0.000; H 1.406 1.059 0.577; H -0.794 0.251 1.486; H -0.396 1.092 -1.248; C 3.089 -0.362 -0.654; C 2.120 -0.385 0.264; H 2.937 -0.016 -1.668; H 4.087 -0.690 -0.388; H 2.316 -0.716 1.278"}}, "rates": {"method": "Transition-state theory for this one path, with no tunnelling or recrossing. It's capped where the step or its reverse would outrun the collisions of hard spheres 5 Å across. It's the forward rate alone, in the high-pressure limit, so a small molecule at a reactor's pressure can be far slower, and a surface far faster. The rates aren't checked against measurements, and an error of 10 kJ/mol changes one 8-fold at 300 °C. The methods share their entropies, whose error can be tenfold too, and isn't in the spread.", "200 °C": {"log10_of_the_rate_per_s": {"ωB97M-V": -12.9, "PBE0-D3(BJ)": -10.2, "r²SCAN-D4": -8.8, "ωB97M(2)": -12.9, "CCSD(T)": -11.3}, "spread_across_methods_in_powers_of_ten": 4.1, "in_ωB97M-V": {"set_by": "the saddle", "ΔH_kJ_per_mol": 233, "log10_of_the_prefactor_of_exp(−ΔH/RT)_per_s": 12.9}}, "300 °C": {"log10_of_the_rate_per_s": {"ωB97M-V": -8.3, "PBE0-D3(BJ)": -6.1, "r²SCAN-D4": -5.0, "ωB97M(2)": -8.3, "CCSD(T)": -7.0}, "spread_across_methods_in_powers_of_ten": 3.4, "in_ωB97M-V": {"set_by": "the saddle", "ΔH_kJ_per_mol": 233, "log10_of_the_prefactor_of_exp(−ΔH/RT)_per_s": 12.9}}, "400 °C": {"log10_of_the_rate_per_s": {"ωB97M-V": -5.0, "PBE0-D3(BJ)": -3.2, "r²SCAN-D4": -2.2, "ωB97M(2)": -5.1, "CCSD(T)": -4.0}, "spread_across_methods_in_powers_of_ten": 2.9, "in_ωB97M-V": {"set_by": "the saddle", "ΔH_kJ_per_mol": 232, "log10_of_the_prefactor_of_exp(−ΔH/RT)_per_s": 13.0}}}, "species": [{"species": "SnH3(vinyl)", "name": "trihydrido(vinyl)tin", "formula": "C2H6Sn", "spin": "singlet", "starts_relaxed": {"by the learned potential": 24, "by DFT, until clearly higher": 2}, "in_PBE0-D3(BJ)": {"bonds_to_the_centre": [{"ligand": "H", "count": 3, "distances_Å": {"Sn–H": 1.71}, "bond_order": 0.94, "relaxed_force_constant_N_per_m": 217, "ligand's_intrinsic_charge_e": -0.15}, {"ligand": "vinyl", "count": 1, "distances_Å": {"Sn–C": 2.125}, "bond_order": 0.9, "relaxed_force_constant_N_per_m": 230, "ligand's_intrinsic_charge_e": -0.27}], "angles_degrees": {"C–Sn–H": [107, 111], "H–Sn–H": [108, 110]}, "centre's_charge_e": {"intrinsic": 0.7, "Bader": 1.45}, "dipole_moment_D": 0.61, "highest_filled_level_eV": -7.94, "orbital_gap_eV": 7.53, "zero_point_energy_kJ_per_mol": 162.1, "entropy_at_298_K_J_per_mol_K": 313, "strongest_harmonic_infrared_bands_[cm⁻¹,km/mol]": [[561, 130], [687, 185], [728, 51], [1932, 288], [1939, 165]], "atoms_Å": "Sn 0.000 0.000 0.000; H 0.104 1.422 0.945; H -1.219 -1.002 0.660; H -0.388 0.403 -1.615; C 2.539 -1.249 -1.146; C 1.867 -1.015 -0.026; H 2.172 -0.934 -2.119; H 3.493 -1.770 -1.145; H 2.288 -1.356 0.917"}}, {"species": "SnH2", "name": "tin dihydride", "formula": "H2Sn", "spin": "singlet", "spins_tried": ["singlet", "triplet"], "starts_relaxed": {"by the learned potential": 18, "by DFT, until clearly higher": 6}, "in_PBE0-D3(BJ)": {"bonds_to_the_centre": [{"ligand": "H", "count": 2, "distances_Å": {"Sn–H": 1.774}, "bond_order": 0.97, "relaxed_force_constant_N_per_m": 176, "ligand's_intrinsic_charge_e": -0.16}], "angles_degrees": {"H–Sn–H": [91]}, "centre's_charge_e": {"intrinsic": 0.32, "Bader": 0.84}, "dipole_moment_D": 0.67, "highest_filled_level_eV": -6.62, "orbital_gap_eV": 3.63, "zero_point_energy_kJ_per_mol": 25.4, "entropy_at_298_K_J_per_mol_K": 230, "strongest_harmonic_infrared_bands_[cm⁻¹,km/mol]": [[786, 76], [1730, 846]], "atoms_Å": "Sn 0.000 0.000 0.000; H 1.169 0.105 -1.330; H 1.075 -1.102 0.882"}}, {"species": "C2H4", "name": "ethylene", "formula": "C2H4", "smiles": "C=C", "spin": "singlet"}], "run_times": ["search over shapes, conformers and spins, with the learned potential OrbMol-v2, 3 runs (3 to 9 atoms): 14 to 33 s each on 4 vCPUs (AMD EPYC).", "PBE0-D3(BJ) relaxations and vibrations, in the DFT code, 3 runs (3 to 9 atoms): 10 to 91 s each on 4 vCPUs (AMD EPYC).", "single points in four functionals, with PBE0's charges and bond orders, in the DFT code, 4 runs (3 to 9 atoms): 17 to 74 s each on 4 vCPUs (AMD EPYC).", "PBE0 single points without and with spin–orbit coupling, in the DFT code, 4 runs (3 to 9 atoms): 3 to 10 s each on 4 vCPUs (AMD EPYC).", "CCSD(T) in a triple-zeta basis, and MP2 in a quadruple-zeta one, in the DFT code, 2 runs (9 atoms): 20 to 31 s each on 8 vCPUs (AMD EPYC).", "CCSD(T) in a triple-zeta basis, and MP2 in a quadruple-zeta one, in the DFT code, 2 runs (3 to 6 atoms): 5 to 6 s each on 4 vCPUs (AMD EPYC).", "search for the saddle point, with the learned potential OrbMol-v2 (9 atoms): 139 s on 4 vCPUs (AMD EPYC).", "PBE0-D3(BJ) saddle search and vibrations, in the DFT code (9 atoms): 242 s on 4 vCPUs (AMD EPYC)."]}